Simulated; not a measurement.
{"material": "amorphous SiO₂/largely crystalline HfO₂ with an oxide layer of 50% Be and 50% Ga", "family": "dipole layers between amorphous silica and largely crystalline hafnia", "design": {"dopant": "Be", "codopant": "Ga", "share": 50}, "added_cations_1e14_per_cm2": {"Be": 3.63, "Ga": 3.63}, "method": "Learned potentials made this structure. NEP89 quenched the two films, and PET-MAD relaxed them, and then, with every mass set to 25 u, melted the middle of the stack at 5000 K, held it at 3200 K for 4.5 ps, cooled it to 1400 K in 9 ps and then to 100 K, and relaxed it. r²SCAN at 500 eV (PAW, Γ point, dipole correction) then relaxed it for up to 12 steps, towards 0.12 eV/Å. Atoms tagged 0 stayed where the potentials put them, and those tagged 2 moved as one body. The undoped stacks' and crystalline oxides' values were calculated beforehand in the DFT code, with the same PAW files. A threshold shift is the vacuum step of a blank, which is the same stack with a layer of HfO₂, less this stack's.", "check_against_measurements": "This method missed its check: for six elements, differences between mean shifts were 0.32 V off, where 0.25 was allowed and predicting no change gives 0.44. That supports a large change's direction, and not its size. The other quantities are unchecked. No measured shift was compared for Be. No measured shift was compared for Ga.", "limits": "There is no silicon channel, gate metal or fixed charge, and the layer was put at the interface by hand. The potentials have no explicit long-range electrostatics. PET-MAD's energies favour large dipoles more than r²SCAN's do, so it probably exaggerates differences between layers. The slab's free faces can set its gap. The melt's height is fixed by an assumed volume for each oxide, which the added thickness mostly repeats.", "note": "This is one small glass. Its step scatters from glass to glass by 0.6 to 1.2 V, depending on the layer, so only the mean of many is a prediction. A state's shares are as the DFT code divides it among the atoms, and another division would give other shares.", "zero_of_the_shifts": "The blank only adds HfO₂ to HfO₂, which should shift nothing, yet its vacuum step lies 0.26 ± 0.05 V from that of the stack with no layer, for an unknown cause. So the zero of these shifts is unsure by about that much, and those from the blank were mostly more negative than the measured ones.", "threshold_shift_of_all_cells_V": {"mean": 0.03, "standard_error": 0.076, "cells": 126, "mean_from_the_stack_with_no_layer": 0.293}, "r2SCAN": {"vacuum_step_hafnia_less_silica_eV": -0.993, "slab_gap_eV": 1.315, "highest_filled_state_shares": {"Si": 0.05, "O": 0.95, "Hf": 0.0, "Be": 0.0, "Ga": 0.0}, "lowest_empty_state_shares": {"Si": 0.48, "O": 0.45, "Hf": 0.0, "Be": 0.0, "Ga": 0.06}, "threshold_shift_V": -0.516, "largest_force_left_eV_per_angstrom": 0.081, "dopants": {"Be": {"effective_coordination_number": 3.29, "oxygen_bond_angstrom": 1.595, "share_of_its_oxygens_on_Si": 0.46, "share_of_its_oxygens_on_Hf": 0.62}, "Ga": {"effective_coordination_number": 3.88, "oxygen_bond_angstrom": 1.851, "share_of_its_oxygens_on_Si": 0.69, "share_of_its_oxygens_on_Hf": 0.23}}, "Si_O_Si_bridges": 36, "oxygens_on_one_Si": 23, "O_O_bonds": 0}, "structure_from_the_learned_potentials": {"cell_angstrom": [10.5, 10.5, 28.0], "elements": "Si O O O O O O Si O Si O O Si O Si Si O O O O O O O Si O Si Si Si O Si O O Si O Si O O O Si Si O O O O O O Si Si O O O O O O Si Si O O O O O Si Si O O O O Si O Si O Si O Hf Hf O Hf Hf Hf O O Hf Hf O O Hf Hf O Hf O O O O O O O Hf O Hf Hf O O O Hf O O O O O O Hf O O Hf O O O Hf O O O Hf O O O Hf O Hf O O O O O O O Hf Hf O Hf Hf O O O O Be Ga Ga O O O O O Ga Be O Be O O O Ga O Be", "tags": "000101010101000101100110101010011100000101101001111000110010110010111110122221212221221211212122211112212211221111111222222112211121212112212111111111111111111111", "positions_angstrom": [[4.192, 7.309, 6.149], [10.113, 2.678, 6.825], [5.676, 0.878, 5.027], [10.345, 1.777, 12.662], [7.445, 2.252, 6.532], [4.754, 7.833, 12.482], [2.158, 2.069, 6.303], [5.767, 8.684, 11.577], [2.629, 6.923, 5.921], [10.015, 0.326, 13.303], [1.363, 6.406, 8.249], [0.577, 9.096, 7.638], [7.486, 5.762, 8.483], [6.693, 7.176, 8.37], [5.198, 10.013, 5.846], [8.908, 0.242, 9.562], [8.448, 8.192, 6.282], [7.497, 5.38, 10.032], [7.382, 5.871, 12.865], [10.499, 6.681, 5.882], [5.989, 3.708, 5.159], [3.566, 3.091, 10.442], [1.702, 5.668, 10.643], [3.377, 1.341, 7.099], [10.467, 9.584, 12.454], [1.363, 6.176, 6.622], [0.746, 9.187, 9.167], [5.959, 2.256, 5.909], [5.881, 10.244, 12.032], [1.162, 3.162, 6.985], [6.44, 9.789, 6.867], [5.839, 4.447, 11.833], [1.444, 7.02, 9.711], [0.013, 0.016, 9.817], [8.837, 1.728, 7.129], [5.156, 6.067, 5.789], [8.263, 9.516, 8.685], [6.666, 4.734, 7.529], [5.213, 7.354, 8.987], [3.898, 0.233, 14.596], [4.788, 8.552, 5.243], [1.786, 7.369, 12.511], [4.612, 6.0, 9.671], [4.737, 2.256, 7.009], [8.174, 0.459, 10.975], [1.644, 3.34, 8.54], [6.424, 5.077, 5.935], [7.239, 0.6, 12.26], [0.07, 7.85, 10.205], [0.807, 4.85, 13.185], [8.388, 9.338, 16.725], [8.926, 6.031, 7.8], [8.643, 1.626, 8.737], [3.774, 10.405, 6.515], [4.376, 5.646, 18.394], [7.455, 4.824, 11.518], [4.245, 7.67, 7.746], [7.83, 5.786, 5.434], [5.312, 8.579, 10.037], [1.404, 4.589, 6.298], [7.88, 7.996, 14.391], [8.146, 7.398, 12.908], [8.938, 6.659, 6.289], [8.978, 0.225, 6.517], [8.24, 0.2, 13.587], [2.813, 1.052, 8.596], [8.708, 3.888, 11.647], [2.673, 2.469, 9.344], [2.236, 8.478, 9.677], [1.838, 5.76, 12.272], [7.308, 8.168, 11.759], [8.029, 9.513, 7.075], [2.752, 1.748, 18.641], [9.549, 1.523, 22.547], [4.301, 9.356, 21.446], [0.802, 7.917, 22.97], [6.05, 1.521, 22.547], [9.717, 9.081, 18.4], [9.549, 6.772, 22.545], [0.22, 0.136, 17.717], [2.551, 8.24, 21.153], [7.799, 9.359, 21.449], [2.55, 6.769, 22.542], [3.27, 0.853, 16.046], [0.797, 5.477, 22.912], [0.8, 4.106, 21.444], [9.387, 5.037, 18.77], [7.795, 5.479, 22.919], [2.396, 3.622, 18.44], [0.897, 8.498, 19.337], [7.801, 2.671, 22.973], [3.862, 1.678, 13.888], [6.05, 2.992, 21.157], [9.934, 5.853, 15.394], [7.801, 7.921, 22.973], [4.299, 7.918, 22.971], [7.799, 4.109, 21.447], [9.019, 3.948, 17.088], [3.344, 7.573, 13.929], [4.016, 0.478, 17.923], [7.876, 9.171, 19.322], [2.55, 2.989, 21.152], [4.298, 2.668, 22.971], [7.145, 10.411, 15.664], [7.795, 0.23, 22.921], [9.538, 0.27, 20.962], [2.518, 3.692, 16.47], [7.322, 1.897, 15.896], [0.802, 2.668, 22.971], [2.546, 0.265, 20.96], [2.743, 7.955, 18.892], [5.338, 5.189, 17.168], [0.094, 8.282, 16.535], [1.14, 9.902, 16.188], [2.827, 9.243, 17.357], [4.309, 9.421, 19.296], [8.838, 3.651, 14.388], [0.801, 9.356, 21.445], [9.549, 8.244, 21.158], [6.045, 0.269, 20.961], [0.797, 0.227, 22.914], [4.3, 4.107, 21.444], [2.547, 5.515, 20.96], [5.917, 10.276, 17.39], [3.416, 5.266, 12.538], [6.05, 6.77, 22.546], [6.044, 5.518, 20.959], [4.03, 2.875, 15.562], [7.442, 5.393, 15.957], [0.659, 4.186, 19.21], [4.3, 0.227, 22.917], [5.114, 2.432, 17.165], [6.051, 8.242, 21.158], [2.114, 6.444, 14.91], [9.538, 5.519, 20.96], [6.92, 3.73, 17.235], [6.175, 8.606, 18.536], [9.55, 2.994, 21.158], [2.55, 1.52, 22.544], [8.676, 7.302, 16.125], [4.3, 5.476, 22.916], [5.673, 3.808, 14.639], [7.578, 4.19, 19.1], [4.816, 7.058, 19.018], [0.113, 8.145, 11.949], [9.946, 3.514, 12.919], [7.24, 2.782, 14.238], [5.391, 10.146, 14.752], [9.64, 7.089, 12.541], [9.125, 6.89, 18.153], [2.809, 6.053, 18.063], [4.19, 4.262, 19.231], [5.585, 5.346, 13.548], [5.999, 6.283, 16.122], [5.02, 6.527, 14.803], [8.971, 4.631, 15.615], [6.568, 7.537, 16.91], [6.778, 2.071, 12.674], [2.857, 9.489, 14.389], [4.24, 4.787, 10.902], [0.072, 0.294, 14.816], [0.78, 5.802, 14.683]]}, "structure_after_r2SCAN": {"cell_angstrom": [10.5, 10.5, 28.0], "elements": "Si O O O O O O Si O Si O O Si O Si Si O O O O O O O Si O Si Si Si O Si O O Si O Si O O O Si Si O O O O O O Si Si O O O O O O Si Si O O O O O Si Si O O O O Si O Si O Si O Hf Hf O Hf Hf Hf O O Hf Hf O O Hf Hf O Hf O O O O O O O Hf O Hf Hf O O O Hf O O O O O O Hf O O Hf O O O Hf O O O Hf O O O Hf O Hf O O O O O O O Hf Hf O Hf Hf O O O O Be Ga Ga O O O O O Ga Be O Be O O O Ga O Be", "tags": "000101010101000101100110101010011100000101101001111000110010110010111110122221212221221211212122211112212211221111111222222112211121212112212111111111111111111111", "positions_angstrom": [[4.192, 7.309, 6.149], [10.113, 2.678, 6.825], [5.676, 0.878, 5.027], [10.364, 1.655, 12.741], [7.445, 2.252, 6.532], [4.741, 7.735, 12.506], [2.158, 2.069, 6.303], [5.766, 8.583, 11.618], [2.629, 6.923, 5.921], [10.04, 0.192, 13.355], [1.363, 6.406, 8.249], [0.544, 9.075, 7.678], [7.486, 5.762, 8.483], [6.693, 7.176, 8.37], [5.198, 10.013, 5.846], [8.916, 0.234, 9.558], [8.448, 8.192, 6.282], [7.505, 5.341, 10.031], [7.429, 5.722, 12.904], [10.499, 6.681, 5.882], [5.989, 3.708, 5.159], [3.555, 3.112, 10.436], [1.648, 5.618, 10.636], [3.377, 1.341, 7.099], [10.508, 9.489, 12.461], [1.363, 6.176, 6.622], [0.72, 9.153, 9.199], [5.959, 2.256, 5.909], [5.916, 10.128, 12.097], [1.162, 3.162, 6.985], [6.44, 9.789, 6.867], [5.852, 4.364, 11.834], [1.403, 6.982, 9.725], [0.012, -0.002, 9.847], [8.837, 1.728, 7.129], [5.156, 6.067, 5.789], [8.263, 9.516, 8.685], [6.666, 4.734, 7.529], [5.213, 7.354, 8.987], [3.906, -0.017, 14.658], [4.788, 8.552, 5.243], [1.748, 7.258, 12.56], [4.63, 5.986, 9.668], [4.737, 2.256, 7.009], [8.161, 0.392, 10.965], [1.644, 3.34, 8.54], [6.424, 5.077, 5.935], [7.274, 0.486, 12.283], [0.032, 7.797, 10.225], [0.776, 4.713, 13.167], [8.409, 9.1, 16.807], [8.926, 6.031, 7.8], [8.643, 1.626, 8.737], [3.774, 10.405, 6.515], [4.382, 5.402, 18.449], [7.472, 4.734, 11.504], [4.245, 7.67, 7.746], [7.83, 5.786, 5.434], [5.319, 8.547, 10.069], [1.404, 4.589, 6.298], [7.884, 7.842, 14.46], [8.143, 7.272, 12.96], [8.938, 6.659, 6.289], [8.978, 0.225, 6.517], [8.279, 0.046, 13.589], [2.813, 1.052, 8.596], [8.733, 3.798, 11.613], [2.659, 2.462, 9.361], [2.2, 8.435, 9.725], [1.786, 5.661, 12.264], [7.291, 8.023, 11.811], [8.029, 9.513, 7.075], [2.785, 1.492, 18.7], [9.571, 1.275, 22.616], [4.323, 9.109, 21.515], [0.824, 7.67, 23.039], [6.072, 1.274, 22.616], [9.735, 8.855, 18.477], [9.571, 6.525, 22.615], [0.23, -0.096, 17.775], [2.573, 7.992, 21.222], [7.821, 9.112, 21.518], [2.572, 6.521, 22.612], [3.326, 0.606, 16.123], [0.819, 5.229, 22.981], [0.822, 3.858, 21.513], [9.413, 4.789, 18.838], [7.817, 5.231, 22.988], [2.414, 3.358, 18.516], [0.921, 8.278, 19.406], [7.823, 2.424, 23.042], [3.866, 1.428, 13.952], [6.072, 2.744, 21.226], [9.947, 5.642, 15.423], [7.823, 7.673, 23.042], [4.321, 7.67, 23.041], [7.821, 3.861, 21.516], [9.03, 3.735, 17.133], [3.367, 7.333, 13.95], [4.045, 0.217, 18.003], [7.891, 8.921, 19.392], [2.572, 2.742, 21.221], [4.32, 2.42, 23.04], [7.149, 10.138, 15.737], [7.817, -0.018, 22.99], [9.56, 0.022, 21.031], [2.547, 3.422, 16.55], [7.343, 1.631, 15.944], [0.824, 2.42, 23.04], [2.568, 0.017, 21.03], [2.757, 7.717, 18.963], [5.35, 4.96, 17.221], [0.109, 8.057, 16.593], [1.148, 9.67, 16.246], [2.828, 9.015, 17.438], [4.324, 9.162, 19.368], [8.829, 3.474, 14.426], [0.823, 9.108, 21.514], [9.571, 7.996, 21.227], [6.067, 0.021, 21.03], [0.819, -0.021, 22.983], [4.322, 3.859, 21.513], [2.569, 5.267, 21.029], [5.941, 10.017, 17.46], [3.374, 5.211, 12.522], [6.072, 6.522, 22.615], [6.066, 5.27, 21.029], [4.054, 2.623, 15.63], [7.455, 5.179, 16.003], [0.676, 3.932, 19.275], [4.322, -0.021, 22.986], [5.162, 2.208, 17.225], [6.073, 7.995, 21.227], [2.131, 6.195, 14.915], [9.56, 5.271, 21.03], [6.942, 3.501, 17.316], [6.191, 8.352, 18.621], [9.572, 2.746, 21.227], [2.572, 1.272, 22.613], [8.692, 7.076, 16.194], [4.322, 5.228, 22.985], [5.689, 3.575, 14.692], [7.598, 3.943, 19.168], [4.832, 6.802, 19.088], [0.121, 8.05, 11.982], [9.903, 3.378, 12.931], [7.266, 2.544, 14.322], [5.401, 9.897, 14.814], [9.638, 7.004, 12.577], [9.154, 6.638, 18.215], [2.821, 5.821, 18.116], [4.208, 4.02, 19.29], [5.696, 5.117, 13.631], [6.021, 6.05, 16.184], [5.066, 6.308, 14.836], [8.974, 4.429, 15.666], [6.581, 7.306, 16.979], [6.835, 1.96, 12.702], [2.866, 9.234, 14.487], [4.263, 4.794, 10.921], [0.098, 0.091, 14.868], [0.78, 5.589, 14.683]]}, "run_times": ["melt and quench of 2 cells with the learned potential PET-MAD, 64 runs (162 atoms): 2,162 to 5,181 s each on 4 vCPUs (AMD EPYC, Intel Xeon).", "r²SCAN relaxation, 127 runs (162 atoms): 99 to 544 s each on 16 vCPUs (AMD EPYC, Intel Xeon).", "HSE06 single point, 4 runs (162 atoms): 390 to 727 s each on 16 vCPUs (AMD EPYC, Intel Xeon)."]}